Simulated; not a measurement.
{"formula": "Sc4PdGe3", "space_group": "Pmm2", "property": "relaxed structure and formation energy", "method": {"name": "r²SCAN", "program": "dft", "known_error": "On alloys and other crystals with few anions or none in our tests, it missed measured formation enthalpies by 0.05 eV per atom and volumes by 1.5% on average. Its competing phases and elements may have used any of our builds. Put on one zero, their energies agreed within 0.13 meV per atom in nine of ten, but about one magnetic run in fifty ended in another state."}, "notes": ["A learned potential took the relaxation's first steps, and DFT finished it. No distortion of lower symmetry was looked for, except any that an order of spins or orbitals brings, so the crystal may be unstable against one.", "The hull is built from a list of measured and predicted phases of these elements, in the same method. Most of those were relaxed by a learned potential and then loosely by DFT, which in a few left the potential's cell as it was.", "In our tests the cohesive energies of 22 transition metals missed by 0.4 eV per atom on average, and a compound carries its elements' errors in proportion.", "The states at the Fermi level are averaged over about 0.1 eV.", "A label such as Sc1 counts that element's sites, in the structure's order.", "The formation energy is relative to hcp Sc (ferromagnetic in r²SCAN, unlike the real metal; the moments lower that metal by about 40 meV per Sc atom), fcc Pd (ferromagnetic in r²SCAN, unlike the real metal; the moments lower that metal by about 10 meV per Pd atom) and diamond Ge.", "Our list of phases has no other structure of this formula, so none was compared."], "structure": {"cell": {"a": 3.898, "b": 3.868, "c": 10.189}, "sites": [["Sc", "1a", 0, 0, 0], ["Sc", "1b", 0, 0.5, 0.2778], ["Sc", "1c", 0.5, 0, 0.5029], ["Sc", "1d", 0.5, 0.5, 0.7772], ["Pd", "1a", 0, 0, 0.7263], ["Ge", "1b", 0, 0.5, 0.5506], ["Ge", "1c", 0.5, 0, 0.2292], ["Ge", "1d", 0.5, 0.5, 0.0546]], "relaxed_in": "r²SCAN", "before_relaxation": {"source": "a guess, made by putting other elements into a known structure and scaling its cell", "space_group": "Pmm2", "cell": {"a": 3.901, "b": 3.92, "c": 10.254}, "sites": [["Sc", "1a", 0, 0, 0], ["Sc", "1b", 0, 0.5, 0.2814], ["Sc", "1c", 0.5, 0, 0.5087], ["Sc", "1d", 0.5, 0.5, 0.7816], ["Pd", "1a", 0, 0, 0.7324], ["Ge", "1b", 0, 0.5, 0.553], ["Ge", "1c", 0.5, 0, 0.2337], ["Ge", "1d", 0.5, 0.5, 0.0591]]}}, "values": {"formation_energy_eV_per_atom": -0.871, "energy_above_hull_meV_per_atom": 71, "cohesive_energy_eV_per_atom": 4.85, "band_gap_eV": 0.0, "states_at_fermi_level_per_eV_per_atom": 0.59, "unenhanced_sommerfeld_coefficient_mJ_per_K2_per_mol_of_atoms": 1.39, "density_g_per_cm3": 5.45, "volume_Å3_per_atom": 19.2, "magnetic_order": "none", "dimensions_of_bonding": 3, "is_polar": true, "nearest_neighbours_Å": {"Ge–Ge": 2.63, "Pd–Ge": 2.64, "Sc–Ge": 2.78, "Sc–Pd": 2.79}, "neighbours": {"Sc1": "1 Pd at 2.79 Å, 6 Ge (4 at 2.80 and 2 at 3.04 Å) and 6 Sc (2 at 3.43 and 4 at 3.56 Å)", "Sc2": "7 Ge (1 at 2.78, 4 at 2.79 and 2 at 3.00 Å) and 6 Sc (2 at 3.43 and 4 at 3.58 Å)", "Sc3": "5 Ge at 2.79 Å, 2 Pd at 3.00 Å and 6 Sc (2 at 3.40 and 4 at 3.58 Å)", "Sc4": "4 Pd at 2.79 Å, 3 Ge (1 at 2.83 and 2 at 3.02 Å) and 6 Sc (2 at 3.40 and 4 at 3.56 Å)", "Pd": "2 Ge at 2.64 Å and 7 Sc (5 at 2.79 and 2 at 3.00 Å)", "Ge1": "2 Pd at 2.64 Å and 7 Sc (1 at 2.78, 4 at 2.79 and 2 at 3.02 Å)", "Ge2 and Ge3": "2 Ge at 2.63 Å and 7 Sc at 2.79 to 3.04 Å"}, "shortest_distances_of_other_pairs_Å": {"Pd–Pd": 3.87}, "lowest_mixture_of_other_formulas": [{"formula": "ScPdGe", "space_group": "P-62m", "share_of_atoms": 0.375, "formation_energy_eV_per_atom": -0.973, "structure_is_from": "the Materials Project"}, {"formula": "Sc5Ge3", "space_group": "P6_3/mcm", "share_of_atoms": 0.333, "formation_energy_eV_per_atom": -0.919, "structure_is_from": "the Materials Project"}, {"formula": "Sc4Ge3", "space_group": "I-43d", "share_of_atoms": 0.292, "formation_energy_eV_per_atom": -0.928, "structure_is_from": "OQMD"}], "energy_above_that_mixture_meV_per_atom": 71}, "notes_on_the_results": {"notes": ["No lower state came from starting with parallel or opposed spins."]}, "run_times": {"relaxation_and_ground_state": ["The learned potential PET-MAD, first guess at the structure, which DFT may not use (8 atoms): 11 s on 4 vCPUs (AMD EPYC).", "r²SCAN single point, 10 runs (8 atoms): from 15 s (200 k-points, light settings) to 31 s (616 k-points) on 4 vCPUs (AMD EPYC), summing to 3.8 min.", "r²SCAN single point, 2 runs (16 atoms, spin-polarised, light settings): 24 s (120 k-points) and 28 s (100 k-points) on 16 vCPUs (AMD EPYC).", "r²SCAN relaxation, 2 runs (8 atoms, 6 steps): 13 s (240 k-points) and 31 s (616 k-points) on 16 vCPUs.", "r²SCAN single point with band energies (8 atoms, 288 k-points, bands at 272 k-points): 14 s on 16 vCPUs (AMD EPYC).", "Together these used 45 vCPU-minutes."]}}